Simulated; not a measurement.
{"formula": "BaSe3", "space_group": "P-42_1m", "property": "spin–orbit splittings at the band edges", "method": {"name": "r²SCAN with spin–orbit coupling", "program": "dft", "known_error": "In our tests on 11 semiconductors with no atom heavier than tellurium, r²SCAN's split-off energies were typically 5% under the measured ones (in Carrier and Wei, arXiv:cond-mat/0403409), while its gaps are usually too narrow, and its spin splittings have had only one test against measurement (Sakano et al., arXiv:1205.3005)."}, "notes": ["The bands, and so the gap, were made self-consistent with spin–orbit coupling, with no atom moved.", "Coordinates of k are in the reciprocal axes of the conventional cell.", "The remaining notes are on the crystal's structure and ground state.", "The gap in r²SCAN+rVV10 is typically 20 to 30% too narrow, by our tests."], "caution": "The crystal's structure or ground state is in some doubt; see the notes after the results.", "structure": {"cell": {"a": 7.298, "c": 4.231}, "sites": [["Ba", "2a", 0, 0, 0], ["Se", "2c", 0, 0.5, 0.171], ["Se", "4e", 0.1916, 0.6916, 0.485]], "relaxed_in": "r²SCAN+rVV10", "starting_structure": "a measured one from the Crystallography Open Database"}, "values": {"r²SCAN_gap_without_the_coupling_eV": 1.35, "r²SCAN_gap_with_the_coupling_eV": 1.29, "valence_top_at": "near k = (0.01, 0, 0)", "conduction_bottom_at": "near k = (0.01, 0, 0.14)", "valence_spin_splitting_meV": 0, "valence_spin_splitting_coefficient_α_eV_Å": "under 0.05", "conduction_spin_splitting_meV": 1}, "measured": ["Measured: band gap 1.6 eV (powder, optical absorption edge)."], "ground_state": {"method": "r²SCAN+rVV10", "program": "dft", "energy_above_hull_meV_per_atom": 0, "magnetic_order": "none"}, "notes_on_the_results": {"notes": ["Without the coupling, neither edge is a threefold level that lies clear of the other bands, so no split-off energy is given.", "Spins at the valence edge: the band's two branches lie within 1 meV of each other. Near Γ they have no splitting that is linear in k, or one with a coefficient under 0.05 eV Å.", "Spins at the conduction edge: the band's two branches lie within 1 meV of each other. The edge is a valley away from the k-points at which time reversal makes them meet, so it has no Rashba coefficient. Of such points the band comes nearest to the edge at Γ, 67 meV higher, near which its branches part by 2αk, with α of 0.12 eV Å across [0 0 1] and next to nothing along it.", "The remaining notes are on the crystal's structure and ground state.", "Learned potentials relaxed some other structures of this formula and put them higher, and DFT didn't calculate them, so one may still be lower."]}, "run_times": {"this_property": ["r²SCAN single point, 2 runs (8 atoms): 3 s (48 k-points) and 17 s (160 k-points) on 4 vCPUs.", "r²SCAN single point with band energies, 4 runs (8 atoms, 48 k-points): from 4 s (bands at 6 k-points) to 12 s (bands at 47 k-points) on 4 vCPUs (AMD EPYC), summing to 26 s.", "r²SCAN+SOC single point with band energies (8 atoms, 48 k-points, with a search for the band edges): 2.8 min on 16 vCPUs (AMD EPYC).", "Together these used 48 vCPU-minutes."]}}